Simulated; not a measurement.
{"formula": "TaB2", "space_group": "I4_1/amd", "property": "plasma frequency and Fermi velocity", "method": {"name": "r²SCAN", "program": "The DFT code and BoltzTraP2 26.3.1", "known_error": "In our tests on 28 metals, its plasma frequencies missed the measured ones by 13% in the median and were mostly too high, most of all in the magnets Fe and FeSn, at 1.7 and 2.6 times the measured."}, "notes": ["BoltzTraP2 interpolated the bands from 759 irreducible k-points. The sums over the Fermi surface are at 300 K, without spin–orbit coupling. The plasma frequency is Drude's, unscreened. All electrons are taken to have one mean free path λ, which isn't calculated. Correlations that make electrons heavier are left out."], "caution": "The crystal's structure or ground state is in some doubt; see the notes after the results.", "values": {"plasma_frequency_eV": 8.67, "rms_fermi_velocity_1e5_m_per_s": 9.35, "resistivity_times_mean_free_path_1e-16_ohm_m2": 6.32, "lowest_plasma_frequency_eV": 8.28, "highest_plasma_frequency_eV": 8.86, "resistivity_times_mean_free_path_along_best_axis_1e-16_ohm_m2": 6.07, "resistivity_times_mean_free_path_along_worst_axis_1e-16_ohm_m2": 6.88}, "structure": {"origin_choice": 2, "cell": {"a": 3.189, "c": 10.739}, "sites": [["Ta", "4a", 0, 0.75, 0.125], ["B", "8e", 0, 0.25, 0.2917]], "relaxed_in": "r²SCAN", "starting_structure": "a calculated one from the Alexandria database"}, "ground_state": {"method": "r²SCAN", "program": "dft", "energy_above_hull_meV_per_atom": 75, "magnetic_order": "none"}, "notes_on_the_results": {"notes": ["The plasma frequency is 8.86 eV in the ab plane and 8.28 along c, with a root mean square of 8.67.", "The resistivity times λ is 6.07 × 10⁻¹⁶ Ω m² in the ab plane and 6.88 along c, with a harmonic mean of 6.32.", "The remaining notes are on the crystal's structure and ground state.", "Another structure of this formula, a measured one (COD 1510838) in space group P6/mmm, lies 11 meV per atom below the crystal."]}, "run_times": {"this_property": ["r²SCAN single point with band energies, 4 runs (6 atoms, 800 k-points): from 5 s (bands at 117 k-points) to 9 s (bands at 335 k-points) on 4 vCPUs (AMD EPYC), summing to 29 s.", "r²SCAN single point with band energies (6 atoms, 800 k-points, bands at 759 k-points): 5 s on 16 vCPUs (AMD EPYC).", "BoltzTraP2, band interpolation and Boltzmann transport, 3 runs (6 atoms, 3 bands): from 8 s (117 irreducible k-points) to 10 s (759 irreducible k-points) on 4 vCPUs (Intel Xeon), summing to 26 s.", "Together these used 5.0 vCPU-minutes."]}}